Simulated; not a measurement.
{"formula": "LiYPaSe4", "space_group": "Imma", "property": "band gap", "method": {"name": "HSE06, without phonons or spin–orbit coupling", "program": "dft", "known_error": "We have no test on such magnets, and in our tests on four magnetic dioxides of actinides HSE06 missed the measured gap by 0.3 eV on average."}, "notes": ["Whether the gap is direct is judged in the zone of the magnetic cell, which is twice as large as the crystal's primitive cell and folds its bands.", "Spin–orbit coupling, which is left out, splits a partly filled f shell, and may change this gap markedly.", "The remaining notes are on the crystal's structure and ground state.", "Few compounds of Pa have been made, so a missing competing phase is likelier than usual.", "A partly filled 5f shell has several states in r²SCAN, and a calculation can end in one that is up to 0.1 eV per atom above the lowest, with another gap and another ranking of the magnetic orders.", "r²SCAN puts the filled 5f levels of protactinium too high and the empty ones too low, so the real gap may be much wider than r²SCAN's.", "r²SCAN+rVV10 can choose the wrong magnetic order, or give one to a crystal that really has none."], "caution": "The crystal's structure or ground state is in some doubt; see the notes after the results.", "structure": {"cell": {"a": 8.168, "b": 8.415, "c": 11.617}, "sites": [["Li", "4e", 0, 0.25, 0.6347], ["Y", "4c", 0.25, 0.25, 0.25], ["Pa", "4a", 0, 0, 0], ["Se", "8h", 0, 0.013, 0.2448], ["Se", "8i", 0.2406, 0.25, 0.003]], "relaxed_in": "r²SCAN+rVV10", "starting_structure": "a calculated one from the Alexandria database"}, "values": {"band_gap_eV": 1.98, "gap_type": "direct", "least_direct_gap_eV": 1.98, "band_gap_with_spin_orbit_eV": null}, "ground_state": {"method": "r²SCAN+rVV10", "program": "dft", "energy_above_hull_meV_per_atom": 45, "band_gap_eV": 0.68, "band_gap_with_spin_orbit_eV": 0.5, "magnetic_order": "antiferromagnetic"}, "notes_on_the_results": {"notes": ["HSE06 with spin–orbit coupling isn't set up here for magnets. The change that the coupling makes in r²SCAN+rVV10 would leave a gap of 1.80 eV, but what it does to this partly filled shell there needn't hold in HSE06.", "The remaining notes are on the crystal's structure and ground state.", "The ground state's moments on protactinium are the spins alone, without the orbital moments that spin–orbit coupling brings. The real moments on protactinium, and their order, may be quite different, or they may vanish.", "The ground state's band edges weren't searched for again with spin–orbit coupling, so its gap with that may be too wide."]}, "run_times": {"this_property": ["HSE06 single point with band energies, 2 runs (28 atoms, 8 k-points, bands at 5 k-points, spin-polarised): 10 to 14 min each on 32 vCPUs (Intel Xeon).", "PBEsol+U single point, 2 runs (28 atoms, 4 k-points, spin-polarised): 34 to 47 s each on 4 vCPUs (Intel Xeon).", "PBEsol+U search for the lowest filling of the orbitals (28 atoms, 4 k-points, spin-polarised, light settings): 5.2 min on 4 vCPUs (Intel Xeon).", "Together these used 13 vCPU-hours."]}}